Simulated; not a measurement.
{"formula": "Ba2PdZn4Ge3", "space_group": "P-4m2", "property": "plasma frequency and Fermi velocity", "method": {"name": "r²SCAN", "program": "The DFT code and BoltzTraP2 26.3.1", "known_error": "In our tests on 28 metals, its plasma frequencies missed the measured ones by 13% in the median and were mostly too high, most of all in the magnets Fe and FeSn, at 1.7 and 2.6 times the measured."}, "notes": ["BoltzTraP2 interpolated the bands from 654 irreducible k-points. The sums over the Fermi surface are at 300 K, without spin–orbit coupling. The plasma frequency is Drude's, unscreened. All electrons are taken to have one mean free path λ, which isn't calculated. Correlations that make electrons heavier are left out."], "structure": {"cell": {"a": 4.509, "c": 10.466}, "sites": [["Ba", "2g", 0, 0.5, 0.2489], ["Pd", "1a", 0, 0, 0], ["Zn", "1c", 0.5, 0.5, 0.5], ["Zn", "1d", 0, 0, 0.5], ["Zn", "2g", 0, 0.5, 0.8804], ["Ge", "1b", 0.5, 0.5, 0], ["Ge", "2g", 0, 0.5, 0.6312]], "relaxed_in": "r²SCAN", "starting_structure": "a calculated one from the Alexandria database"}, "values": {"plasma_frequency_eV": 3.49, "rms_fermi_velocity_1e5_m_per_s": 6.33, "resistivity_times_mean_free_path_1e-16_ohm_m2": 27.7, "lowest_plasma_frequency_eV": 1.65, "highest_plasma_frequency_eV": 4.11, "resistivity_times_mean_free_path_along_best_axis_1e-16_ohm_m2": 20.6, "resistivity_times_mean_free_path_along_worst_axis_1e-16_ohm_m2": 88.4}, "ground_state": {"method": "r²SCAN", "program": "dft", "energy_above_hull_meV_per_atom": 48, "magnetic_order": "none"}, "notes_on_the_results": {"notes": ["The plasma frequency is 4.11 eV in the ab plane and 1.65 along c, with a root mean square of 3.49. On their own k-mesh, these sums have 0.25 states per eV and atom at the Fermi level.", "The resistivity times λ is 20.6 × 10⁻¹⁶ Ω m² in the ab plane and 88.4 along c, with a harmonic mean of 27.7."]}, "run_times": {"this_property": ["r²SCAN single point with band energies (10 atoms, 216 k-points, bands at 50 k-points): 30 s on 4 vCPUs (AMD EPYC).", "r²SCAN single point with band energies, 6 runs (10 atoms, 216 k-points): from 14 s (bands at 105 k-points) to 38 s (bands at 320 k-points) on 16 vCPUs (AMD EPYC), summing to 3.0 min.", "BoltzTraP2, band interpolation and Boltzmann transport, 4 runs (10 atoms, 5 bands): from 4 s (252 irreducible k-points) to 7 s (105 irreducible k-points) on 4 vCPUs (AMD EPYC), summing to 22 s.", "Together these used 51 vCPU-minutes."]}}